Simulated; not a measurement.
{"fragment": "O2", "formula": "O2", "covered_by": "(EtCp)*, 3 in the cell, or 1.7 a nm²", "abbreviations": {"EtCp": "ethylcyclopentadienyl, C7H9"}, "face": "Rh(211)", "about": "Part of a network of reactions for the thermal atomic layer deposition of Rh on itself. The slab was cut from the crystal at rev-vdW-DF2's lattice (a = 3.811 Å), and is 8.4 Å thick, with its lowest 50% of atoms held. It has (111) terraces three atoms wide, between (100) steps. In rev-vdW-DF2's tests of this slab with Cl, CO and an adatom, a finer k-mesh than the energies' moved an energy of adsorption by up to 0.02 eV (1.3%), a wider cell (where the site was the same) by 0.006 eV (0.4%), and more held layers by 0.03 eV (1.7%), where the percentages are of those energies' mean size. The clean slab has no moment in rev-vdW-DF2, but r²SCAN+rVV10 has a magnetic state that is 2 meV an atom lower, which isn't used.", "method": "Plane-wave PAW DFT in our DFT code. rev-vdW-DF2 made the structures and vibrations, from starts that learned potentials proposed, and r²SCAN+rVV10, optB88-vdW and RPBE are single points on those structures. optB88-vdW is close kin to rev-vdW-DF2, so their agreement shows little. RPBE has no dispersion, so it binds large fragments too weakly, to the slab and to each other. A star marks what is adsorbed. Energies are electronic, with no zero-point energy unless they say so. PET-MAD ran with D3 dispersion. The slab is Rh120, with its lowest 60 atoms held, in a cell of 1.78 nm² by 25 Å, with a dipole correction. Its k-mesh is 2×2 shifted for structures and 2×2 shifted for energies, which are extrapolated from a Gaussian smearing of 0.2 eV. Each energy had a search for lower electronic states. rev-vdW-DF2's also tested for a magnet, and the other methods have spin only where it found one. In a bond or a structure the slab's atoms are marked (s) and the layer's (l), and z is from the slab's highest atom under the layer alone. Atoms count as bonded within 1.22 times the sum of their covalent radii plus 0.1 Å, and hollows of different stacking aren't told apart. Wavenumbers are with the slab held still, so by the reduced mass the stretch of a bond to one of its atoms is too low, by up to about half where that atom is much the lighter. The layer is held still too, so the stretch of a heavy atom's bond to one of its light atoms can be several times too low. The layer's copies are spectators, and whatever the equation names is added to them. Every structure has that same count, which stay whole on the slab but are arranged anew, and its energy is taken against the layer alone, as its own search arranged it, which needn't be the lowest way. What is added can squeeze the spectators into the rest of a small cell, which can cost more than on a wide face at this coverage. Only a metal atom that is added, bare or in a complex, may bond to spectators, and not if one of its ligands is their like. Any other bond to one counts as another species, and so as another step. Whether such a layer would form, or last at a process's temperature, isn't tested here.", "the_layer_alone_in_rev-vdW-DF2": {"copies_by_their_bonds": {"C to 1 Rh (×5)": 3}}, "known_errors": ["Against 9 binding energies of H, O and small molecules on Ru, Rh and Ir, derived from measurements, the mean absolute error was 0.33 eV (29% of the mean size) in rev-vdW-DF2, 0.49 (43%) in r²SCAN+rVV10, 0.33 (29%) in optB88-vdW and 0.29 (25%) in RPBE. In rev-vdW-DF2, all of them were too strong. RPBE's error is mostly that of NH₃ and two alkanes, which it binds too weakly or not at all. In rev-vdW-DF2, 7 differences between them of over 0.2 eV (0.61 on average) were 25% off, and 100% had the right sign. So rev-vdW-DF2 missed our pass mark (0.2 eV and 25%, with differences under 50% off and 85% right in sign). Trends between faces are barely tested. No measured case had a halogen, a precursor or a large ligand, or was on Mo or a compound.", "That check is of clean faces. Among spectators only two values were checked, water's binding among O on Ru and CO's barrier to burning among O on Rh (with 0.44 of a layer, against the measured 0.5), and the mean absolute error was 0.18 eV (20% of the mean size) in rev-vdW-DF2, 0.33 (37%) in r²SCAN+rVV10, 0.18 (21%) in optB88-vdW and 0.27 (30%) in RPBE. These are too few for a pass.", "A lower arrangement may exist. A fragment that is no step's reactant has seldom had such a start.", "Of 161 random states and tops on covered faces, a search twice as long from another seed found one lower by over 0.1 eV for 29 (18%), by 1.12 eV at most, and only a higher one for 25. It found one for 1 of the 2 that had none.", "In 14 random cases with no spin in the narrower cells, VASP's r²SCAN+rVV10 gave the saddles' heights over their two ends within 0.008 eV of this program's on average (1.0% of their mean size), and 0.04 eV at worst."], "search": "The learned potential PET-MAD relaxed 56 starts, and then 32 changes to the lowest. The starts brought the free molecule down onto the layer or into a hole in it, or took its poses from the clean face, so a lower form may lie behind a barrier. Some were set aside, as it broke up (6 starts). Another learned potential relaxed the lowest again. DFT relaxed 4 of the proposed structures.", "reaction": "O2(g) → O2*", "its_energy_eV": {"covered": {"rev-vdW-DF2": -2.34, "r²SCAN+rVV10": -2.28, "optB88-vdW": -2.39, "RPBE": -1.74, "range": "0.65 eV, 30% of their mean size (0.11 eV without RPBE)", "signs": "agree"}}, "in_rev-vdW-DF2": {"bonded": "O to 1 Rh (×2)", "bonds_to_the_slab_Å": {"O1–Rh(s)": [1.93], "O2–Rh(s)": [1.93]}, "own_bonds_Å": {"O1–O2": 1.4}, "bader_charge_e": -0.72, "bader_charges_e": {"O1": -0.36, "O2": -0.35}, "work_function_eV": {"the_layer_alone": 3.95, "with_it": 4.13}, "wavenumbers_cm-1": "66 226 241 446 508 738", "to_the_nearest_spectators_Å": ["O1–H(l) 3.34", "O2–H(l) 3.52", "O1–H(l) 4.48"], "structure_Å": "O1 0.00 0.00 1.79; O2 0.29 -1.37 1.79; Rh(s) -0.57 0.53 0.02; Rh(s) -0.04 -2.09 0.03; H(l) -2.59 2.08 2.05; H(l) 3.61 -2.55 1.80; H(l) 2.00 4.00 1.60"}, "notes": ["So that value says nothing of the layer's effect, and isn't given."], "doubts": ["Some of these results are doubtful; see the notes after them."], "notes_on_the_results": {"doubts": ["On PET-MAD 6 of 56 starts of O2* broke up, so it may split where it reaches the slab, as most of those starts put it in a ready hole in the layer. Its state is only the lowest that stayed whole."]}, "run_times": ["a search for a fragment's layers with the learned potential PET-MAD (280 atoms): 9,642 s on 16 vCPUs (AMD EPYC).", "anneals by molecular dynamics, and relaxations with a learned potential, and not DFT (168 atoms): 119 s on one shared H100.", "relaxations with a learned potential, and not DFT, 2 runs (168 to 170 atoms): 1 to 2 s each on one shared H100.", "rev-vdW-DF2 relaxation of a slab in our DFT code, 9 runs (168 to 170 atoms): 383 to 1,207 s each on 16 vCPUs (AMD EPYC, Intel Xeon).", "rev-vdW-DF2 single point on a slab in our DFT code, with a search for lower electronic states, 4 runs (168 to 170 atoms): 90 to 859 s each on 16 vCPUs (AMD EPYC).", "a search for a fragment's poses with the learned potential PET-MAD (122 atoms): 332 s on 16 vCPUs (Intel Xeon).", "a search for a fragment's poses among spectators with the learned potential PET-MAD (170 atoms): 587 s on 16 vCPUs (AMD EPYC).", "r²SCAN+rVV10 single point on a slab in our DFT code, with a search for lower electronic states, 2 runs (168 to 170 atoms): 345 to 410 s each on 16 vCPUs (Intel Xeon).", "optB88-vdW single point on a slab in our DFT code, with a search for lower electronic states, 2 runs (168 to 170 atoms): 91 to 128 s each on 16 vCPUs (AMD EPYC, Intel Xeon).", "RPBE single point on a slab in our DFT code, with a search for lower electronic states, 2 runs (168 to 170 atoms): 94 to 163 s each on 16 vCPUs (Intel Xeon).", "rev-vdW-DF2 force constants of an adsorbate by finite differences in our DFT code (170 atoms): 703 s on 16 vCPUs (AMD EPYC)."]}